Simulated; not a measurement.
{"formula": "Ba2CrUS6", "space_group": "C2/m", "property": "electric field gradients and quadrupole couplings", "method": {"name": "r²SCAN", "program": "dft", "known_error": "In our tests on 74 crystals, none a known magnet or with a U, 83 quadrupole couplings lay typically 10% from the measured ones, but small ones can be far off, and in four salts with nearly degenerate d orbitals Fe's Mössbauer splittings were mostly 1.6 to 3 times too large."}, "notes": ["The gradients are for atoms at rest. Vzz is the tensor's principal value of largest size. A coupling is the size of eQVzz/h, for the isotope's tabulated quadrupole moment Q (Stone, IAEA, INDC(NDS)-0833, 2021). A site's number counts its element's sites in the structure's order.", "Spin–orbit coupling is left out, which can move the gradients at and beside U. In our tests it moved some heavy elements' by next to nothing, and Bi's in Bi₂Se₃ by over half.", "The gradients are those of the magnetic state, whose order, uneven filling of the orbitals or slight distortion can give a site a gradient or an asymmetry that the structure's symmetry forbids. Where it makes a site's atoms differ, the largest is given. An NQR line leaves out the hyperfine field of that order, which would split it.", "The remaining notes are on the crystal's structure and ground state.", "A partly filled 5f shell has several states in r²SCAN, and a calculation can end in one that is up to 0.1 eV per atom above the lowest, with another gap and another ranking of the magnetic orders.", "The ground state's moments on uranium are the spins alone, without the orbital moments that spin–orbit coupling brings. The real moments on uranium, and their order, may be quite different, or they may vanish.", "r²SCAN puts the filled 5f levels of uranium too high and the empty ones too low, so the real gap may be much wider than r²SCAN's.", "r²SCAN can choose the wrong magnetic order, or give one to a crystal that really has none."], "caution": "Some of these results are doubtful; see the notes after them.", "structure": {"cell": {"a": 12.103, "b": 6.956, "c": 7.084, "beta": 125.58}, "sites": [["Ba", "4i", 0.2522, 0, 0.7552], ["Cr", "2a", 0, 0, 0], ["U", "2d", 0, 0.5, 0.5], ["S", "4i", 0.2406, 0, 0.2958], ["S", "8j", 0.0289, 0.2412, 0.7881]], "relaxed_in": "r²SCAN", "starting_structure": "a calculated one from the Alexandria database"}, "values": {"sites": {"Ba": {"Vzz_1e21_V_per_m2": -2.67, "asymmetry": 0.71, "isotope": "137Ba", "quadrupole_coupling_size_MHz": 15.3, "highest_NQR_line_MHz": 8.25}, "Cr": {"Vzz_1e21_V_per_m2": -0.167, "asymmetry": 0.21, "isotope": "53Cr", "quadrupole_coupling_size_MHz": 0.606, "highest_NQR_line_MHz": 0.305}, "U": {"Vzz_1e21_V_per_m2": null}, "S1": {"Vzz_1e21_V_per_m2": 3.41, "asymmetry": 0.32, "Vzz_axis": "towards a neighbouring Cr", "isotope": "33S", "quadrupole_coupling_size_MHz": 5.73, "highest_NQR_line_MHz": 2.91}, "S2": {"Vzz_1e21_V_per_m2": 3.86, "asymmetry": 0.04, "Vzz_axis": "towards a neighbouring Cr", "isotope": "33S", "quadrupole_coupling_size_MHz": 6.47, "highest_NQR_line_MHz": 3.24}}}, "ground_state": {"method": "r²SCAN", "program": "dft", "energy_above_hull_meV_per_atom": 0, "magnetic_order": "antiferromagnetic"}, "notes_on_the_results": {"notes": ["In 10²¹ V/m², Vzz comes out as −2.33 (asymmetry 0.89) at U. That isn't given as a value, since the f shell may be partly filled, and this calculation can't be relied on for which of its orbitals are filled.", "By Löwdin's projections, S1's p orbital along the axis of Vzz holds 1.46 electrons, and the two across it 1.58 each on average; S2's p orbital along the axis of Vzz holds 1.46 electrons, and the two across it 1.59 each on average. These counts move charge from anions to cations, so they compare only between sites with like neighbours, and to about 0.03 electron. In our tests an imbalance of under 0.2 electron followed the gradient poorly.", "Where the asymmetry is near 1, Vzz's sign and axis say little."]}, "run_times": {"this_property": ["r²SCAN single point with electric field gradients (20 atoms, 90 k-points, spin-polarised): 48 s on 16 vCPUs (Intel Xeon).", "r²SCAN single point (20 atoms, 90 k-points, spin-polarised): 61 s on 16 vCPUs (Intel Xeon).", "Together these used 29 vCPU-minutes."]}}